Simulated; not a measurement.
{"formula": "MgInSn2Se5", "space_group": "Cmc2_1", "property": "Bader charges", "method": {"name": "r²SCAN+rVV10, with Bader's analysis of the density", "program": "our DFT code", "known_error": "In our tests on over 100 crystals, our DFT code's and VASP's mean charges of an element differed by 0.01 e in the median, and by about 0.3 e at most, in perchlorates, where our DFT code's match a calculation with all the electrons."}, "notes": ["Sites are numbered by element in the order of the structure's list, and are given only where an element's atoms differ by 0.05 e or more.", "A Bader charge is not an oxidation state: in a salt it's usually smaller, and in an alloy it also counts how the atoms share the space.", "Our own script averages the atoms' charges, and gives any maximum of the density on a bond between two like atoms of a non-metal or metalloid to those atoms.", "Electrons between the atoms, as in an electride, count as an atom's unless the density has a maximum there.", "The values leave out spin–orbit coupling."], "structure": {"cell": {"a": 3.941, "b": 18.804, "c": 12.883}, "sites": [["Mg", "4a", 0, 0.1951, 0], ["In", "4a", 0, 0.4452, 0.3996], ["Sn", "4a", 0, 0.1217, 0.2961], ["Sn", "4a", 0, 0.167, 0.6631], ["Se", "4a", 0, 0.0464, 0.0236], ["Se", "4a", 0, 0.3063, 0.6477], ["Se", "4a", 0, 0.31, 0.3455], ["Se", "4a", 0, 0.3436, 0.0179], ["Se", "4a", 0, 0.4771, 0.7395]], "relaxed_in": "r²SCAN+rVV10", "starting_structure": "a calculated one from the Alexandria database"}, "values": {"mean_charges_e": {"Mg": 1.67, "In": 1.08, "Sn": 1.01, "Se": -0.95}, "charges_of_unlike_sites_e": {"Sn1": 0.98, "Sn2": 1.04, "Se1": -0.91, "Se2": -1.11, "Se3": -1.09, "Se4": -0.89, "Se5": -0.76}, "mean_basin_volumes_Å3": {"Mg": 6.4, "In": 19.4, "Sn": 24.9, "Se": 32.6}}, "ground_state": {"method": "r²SCAN+rVV10", "program": "our DFT code", "energy_above_hull_meV_per_atom": 105, "magnetic_order": "none"}, "run_times": {"this_property": ["Our DFT code, r²SCAN+rVV10 single point with Bader charges (18 atoms, 180 k-points): 44 s on 16 vCPUs (AMD EPYC)."]}}